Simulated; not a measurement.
{"formula": "WFe3", "space_group": "P4/mmm", "property": "magnetocrystalline anisotropy and orbital moments", "method": {"name": "r²SCAN with spin–orbit coupling, in the projected form, by second variation, summed by tetrahedra", "program": "dft", "known_error": "On 20 ferromagnetic metals in our tests, given their measured structures and orders, it had the measured easy direction for 16 and the anisotropy constant within a factor of two for 10, but another order can reverse its sign. r²SCAN has no unique form for spins that can tilt. On 60 random magnets with small cells, in the DFT code but with smearing, older PAW data and coarser k-meshes, the spin–orbit part in its multicollinear form, which we trust less, differed from the projected form's by a median of 21%, and had the other sign for 6. In the projected form, second variation came within 10% of self-consistent runs for 56 of the 58 of those that had both."}, "notes": ["With so heavy an element, second variation can be a third off a self-consistent result.", "The anisotropy is for 0 K, and includes the dipolar energy. We haven't tested the orbital moments against measurements.", "An element's sites are numbered as they come in the structure.", "The remaining notes are on the crystal's structure and ground state.", "r²SCAN puts the magnetic metals Cr, Fe and Co too low in energy beside many of their compounds, so one that has been made can seem unstable, most of all where that element is among its competing phases.", "r²SCAN can give a metal moments that are too large, or that the real one lacks, and can choose the wrong order."], "values": {"anisotropy_constant_MJ_per_m3": -4.57, "anisotropy_energy_meV_per_magnetic_atom": -0.48, "easy_plane_at_right_angles_to": "c", "direction_is_clear_of_the_k_point_error": true, "field_that_turns_it_out_of_the_plane_T": 7.4, "spin_magnetisation_T": 1.55, "orbital_moments_μB": {"spins along c": {"W": 0.037, "Fe1": 0.053, "Fe2": 0.079}, "spins along a": {"W": 0.052, "Fe1": 0.064, "Fe2": 0.085}}}, "structure": {"cell": {"a": 2.913, "c": 5.921}, "sites": [["W", "1a", 0, 0, 0], ["Fe", "1b", 0, 0, 0.5], ["Fe", "2h", 0.5, 0.5, 0.2655]], "relaxed_in": "r²SCAN", "starting_structure": "a calculated one from the Alexandria database"}, "ground_state": {"method": "r²SCAN", "program": "dft", "energy_above_hull_meV_per_atom": 103, "magnetic_order": "ferromagnetic"}, "notes_on_the_results": {"notes": ["Spin–orbit coupling is added to the collinear state by second variation. In r²SCAN the spin moments within atomic spheres are W −0.33, Fe1 2.79, Fe2 2.36 μB. The magnetic atoms are taken to be those of Fe1 and Fe2.", "The spins lie in the plane at right angles to c. Along c they cost 0.48 meV per magnetic atom more, so K = −4.57 MJ/m³, to within about 0.18 from the k-points and how they are summed.", "In meV per magnetic atom, the energy along a less that along c is made of −0.44 from spin–orbit coupling in second variation with smearing, +0.00 from removing the smearing and −0.03 from the dipolar fields between the atoms (without a sample's shape). Half the change in each element's spin–orbit energy is W −0.50, Fe +0.11. That splits what two elements cause together equally between them, and would add up to the first part if second order were exact.", "Orbital moments are means over a site's atoms, projected on orthogonalised (Löwdin) atomic orbitals, in second variation, and positive where parallel to the atom's spin.", "As a magnet it has no easy axis, and so no magnetic hardness.", "The dipolar part is summed over the spin density of the run without spin–orbit coupling. It leaves out each atom's field on itself, taking an atom to be all the points that lie nearest to it.", "In its projected form, r²SCAN sees the spin density only along the direction that is being tested, so a tilt of the spins away from that direction has no exchange field.", "The finest k-mesh has 31,941 points. The directions' energies are summed on it by tetrahedra, which have no smearing but converge more slowly with the k-mesh. The density, the spin and orbital moments and the elements' shares have a Gaussian smearing of 0.1 eV. The PAW data and the cutoff, of 561 eV, are the defaults of the DFT code."]}, "run_times": {"this_property": ["r²SCAN single point (4 atoms, 1,183 k-points, spin-polarised): 10 s on 4 vCPUs (Intel Xeon).", "NumPy and SciPy, dipolar sum over the spin density: 1 s on 4 vCPUs (Intel Xeon).", "r²SCAN single point with force-theorem magnetic anisotropy, continued from the converged state, 2 runs (4 atoms, 1,183 k-points, spin-polarised): 2.0 min (9,464-point k-mesh for the non-self-consistent bands) and 5.1 min (31,941-point k-mesh for the non-self-consistent bands) on 4 vCPUs (Intel Xeon).", "Together these used 29 vCPU-minutes."]}}